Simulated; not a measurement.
{"property": "migration barrier of a dopant or an impurity", "host": "HfSiO4", "host_structure": "zircon-type", "guest": "Pd", "defect": "interstitial Pd", "charge": 0, "unpaired_electrons": 0, "choice_of_charge": "A rough first look in r²SCAN tried the charges +2, +1 and 0. This one was taken as the lowest of those over part of the gap. It needn't be the stable one at a given Fermi level.", "definition": "The highest point of the lowest path that was found on which the guest can travel without end in at least one direction, counted from the defect's lowest form (a form is a relaxed local minimum), at a fixed charge and spin. As for diffusion in equilibrium, the path needn't pass through that form, though a guest that starts there has to get out of it first. The guest may take a host atom's site while that atom stays beside it (within 3.3 Å for the lowest form, unless the path has a lower one, and about 4.7 Å on the way, or 0.3 Å more in the larger cell). It leaves out the energy to form the defect, and any trapping at others.", "method": "Plane-wave PAW DFT in our DFT code, on the host's r²SCAN lattice, with the supercell fixed and all atoms free. Forms were relaxed from many starts and joined by climbing-image elastic bands, in r²SCAN at 420 eV, in 96 sites with one mean-value k-point. The search then went on from its low forms and hops in 324 sites with the Γ point. In all it took 55 relaxations and 27 bands in r²SCAN. r²SCAN's barrier is from single points on the deciding structures, at 520 eV with one mean-value k-point. HSE06's adds to each of those the change from r²SCAN to HSE06 in the 96-site cell, where both relaxed the forms and the bands. HSE06 had no search of its own. The barrier has no spin polarisation. Single points at 420 eV, with the searches' k-points, then tested the lowest form and the highest saddle against r²SCAN's triplet and, if that lay under 2.5 eV above, against a start with opposite spins. Warnings about magnetism can come from those. There is no zero-point, thermal, spin–orbit or added dispersion term.", "known_errors": "Against measured barriers of interstitials, r²SCAN missed 13 in covalent semiconductors, mostly silicon, by 0.11 eV on average (at worst 0.75 too low); 5 of H, Li and He in TiO₂, SnO₂ and In₂O₃ by 0.42 eV on average (at worst 1.15 too low); and 10 loosely measured ones, most in nitrides, by 0.43 eV on average (at worst 1.15 too low). HSE06 did about as well. None was of a halogen or in HfO₂, ZrO₂ or Al₂O₃, and a measured barrier can include trapping or be along a harder direction. The search can miss a lower form or path. A second one, with other random starts and twice the effort, moved 3 of 97 barriers by over 0.1 eV. VASP, on the same structures, came within 0.02 eV of 18 r²SCAN barriers of closed-shell defects in hosts with a gap, on average, and 0.11 at worst.", "migration_barrier_eV": {"r2SCAN": 0.1, "HSE06": 0.05}, "r2SCAN_barrier_is_for_travel": "along [0 0 1]", "directions": {"about": "These are r²SCAN's as relaxed, and those by extent count from form A. Directions and planes are in the conventional cell, and stand for their equivalents, which together may span more dimensions than one path does. All but the lowest had a lighter search, and so are upper bounds.", "r2SCAN_barriers_by_extent_of_travel_eV": {"along [0 0 1]": 0.1, "in all three dimensions": 2.39}}, "path": {"about": "Structures and energies here are r²SCAN's as relaxed, before the final single points, and energies count from form A. A letter stands for all of a form's copies by symmetry, and a hop may be taken either way. Up to five of the lowest forms are listed, with those on the path. Other atoms than those named may lie well off their sites.", "forms": {"A": {"r2SCAN_energy_eV": 0.0, "is": "Pd between the sites. Nearest to the guest are 2 O at 2.05 to 2.09 Å, 2 Si at 2.35 to 2.49 Å and 2 O at 2.40 to 2.41 Å."}}, "hops": [{"hop": 1, "between": ["A", "A"], "largest_moves": "Pd by 1.5 Å", "r2SCAN_energies_along_it_eV": [0.0, 0.03, 0.1, 0.03, 0.0], "is_the_highest": true}], "a_sequence_of_hops_that_repeats": [1], "at_the_highest_saddle": "Nearest to the guest are 4 O at 2.18 to 2.24 Å, 1 Si at 2.37 Å, 1 Hf at 2.59 Å and 2 O at 2.71 Å."}, "r2SCAN_as_relaxed_by_sites_in_the_supercell_eV": {"96": 0.1, "324": 0.1, "96, for the larger cell's form and saddle": 0.1}, "structures": {"about": "The cells are the host's r²SCAN ones. The atoms are those within 4.5 Å of the guest, in Å from it, as r²SCAN relaxed them. The saddle needn't lie beside the lowest form.", "space_group": "I4_1/amd (141)", "conventional_cell_ang": [[6.582, 0.0, 0.0], [0.0, 6.582, 0.0], [0.0, 0.0, 5.971]], "supercell_ang": [[-9.872, 9.872, 8.957], [9.872, -9.872, 8.957], [9.872, 9.872, -8.957]], "lowest_form": ["Pd 0.00 0.00 0.00", "O -2.00 -0.33 -0.33", "O 2.05 -0.31 0.31", "Si -1.59 -1.55 0.78", "O 0.53 2.02 -1.17", "O -0.33 2.06 1.20", "Si 1.78 -1.56 -0.78", "O 0.59 -1.67 -1.91", "O -0.39 -1.71 1.94", "Hf -1.63 1.91 -0.77", "Hf 1.79 1.91 0.77", "O -1.54 0.61 -2.63", "Hf -1.58 -1.50 -2.24", "O -1.57 -2.73 -0.34", "O 1.71 0.60 2.63", "Hf 1.75 -1.51 2.27", "O 1.75 -2.72 0.35", "Si -1.56 1.86 2.25", "Si 1.75 1.85 -2.24", "O -2.77 1.85 1.16", "O -1.53 0.60 3.28", "O 2.96 1.84 -1.15", "O -2.79 -1.54 1.87", "O 1.72 0.60 -3.27", "O 2.99 -1.54 -1.85", "O -1.60 3.94 -0.35", "O -3.67 1.85 -1.17", "Hf -1.56 -1.50 3.75", "O 1.79 3.94 0.36", "O -1.60 3.04 -2.67", "Hf 1.75 -1.50 -3.74", "O -3.67 -1.54 -1.86", "O 3.84 1.83 1.17", "O -0.34 -1.46 -4.15", "Si -1.56 1.81 -3.73", "O 1.79 3.04 2.68", "O 0.53 -1.47 4.17", "Si 1.74 1.80 3.73"], "highest_saddle": ["Pd 0.00 0.00 0.00", "O -2.10 -0.32 -0.48", "O 0.32 2.10 0.48", "O 0.45 -1.88 1.13", "O 1.88 -0.44 -1.13", "Si 1.68 -1.67 0.00", "Hf -1.83 1.83 0.00", "O -1.83 0.53 1.93", "O -0.53 1.84 -1.93", "Si -1.79 -1.56 -1.50", "Si 1.56 1.79 1.51", "Hf -1.77 -1.58 1.51", "Hf 1.58 1.77 -1.51", "O -0.52 -1.52 -2.54", "O 1.52 0.53 2.54", "O -1.74 -2.76 -0.41", "O 2.76 1.74 0.41", "O 1.61 -2.84 -1.11", "O 2.84 -1.61 1.11", "Hf 1.59 -1.58 -3.00", "Hf 1.58 -1.59 3.00", "O -0.52 -1.53 3.39", "O 1.54 0.52 -3.39", "Si -1.75 1.78 -2.99", "Si -1.77 1.75 2.99", "O -2.97 1.82 -1.92", "O -1.82 2.98 1.93", "O -2.96 -1.63 -2.62", "O -3.87 1.78 0.41", "O -1.78 3.87 -0.41", "O 1.63 2.96 2.62", "O -3.84 -1.60 1.11", "O 1.60 3.84 -1.11", "O -1.75 0.54 -4.04", "O -0.53 1.75 4.04", "O -1.76 -3.64 1.92", "O 3.64 1.76 -1.92"]}, "warnings_in_any_run_including_those_set_aside": {"cutoff_below_recommended": "The cutoff of 420 eV is below the recommended 500 eV.", "changed_orbitals": "An atom's p, d or f electrons moved to other orbitals or atoms between two SCF runs."}, "run_times": ["a first look at one charge, with several r²SCAN relaxations side by side, in our DFT code (97 atoms): 457 s on 16 vCPUs (AMD EPYC).", "a stretch of the search, which is many r²SCAN relaxations and elastic bands, in our DFT code, 2 runs (97 to 325 atoms): 3,693 to 3,835 s each on 16 vCPUs (AMD EPYC).", "r²SCAN single point, in our DFT code, 2 runs (97 atoms): 22 to 25 s each on 16 vCPUs (AMD EPYC).", "r²SCAN single point, at the higher cutoff and on the finer mesh, in our DFT code, 2 runs (325 atoms): 175 to 195 s each on 16 vCPUs (AMD EPYC).", "relaxations in r²SCAN and then in HSE06, in our DFT code (97 atoms): 124 s on 16 vCPUs (AMD EPYC).", "elastic bands in r²SCAN and then in HSE06, with their ends' relaxations, in our DFT code (97 atoms): 592 s on 16 vCPUs (AMD EPYC).", "HSE06 single point, in our DFT code (97 atoms): 77 s on 16 vCPUs (AMD EPYC).", "r²SCAN single points that test a closed shell against spin-polarised states, in our DFT code, 3 runs (97 to 325 atoms): 47 to 349 s each on 16 vCPUs (AMD EPYC)."]}